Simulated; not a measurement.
{"formula": "BaLa2In2O7", "space_group": "P4_2/mnm", "property": "surface energy and band edges", "of": {"face": "(1 0 1)", "terminations": ["InO, with O at 0.38 Å beneath it as cut", "LaO2, with LaO2 at 1.17 Å beneath it as cut"]}, "method": {"name": "r²SCAN on a slab", "program": "dft"}, "notes": ["The cut parts a slightly buckled plane of atoms, and a face that ends in the whole plane can have very different values.", "The slab's two sides differ, so its energy and stress are their means, and any pair of numbers is in the order of the terminations.", "The slab is bare and stoichiometric. A learned potential (PET-OMat) chose its cut.", "The remaining notes are on the crystal's structure and ground state.", "The gap in r²SCAN is typically 20 to 30% too narrow, by our tests."], "caution": "Some of these results are doubtful; see the notes after them.", "values": {"mean_surface_energy_J_per_m2": null, "ionisation_energy_eV": null, "electron_affinity_eV": null}, "structure": {"cell": {"a": 5.942, "c": 20.798}, "sites": [["Ba", "4f", 0.2421, 0.2421, 0], ["La", "8j", 0.2257, 0.2257, 0.1846], ["In", "8j", 0.2424, 0.2424, 0.3989], ["O", "4e", 0, 0, 0.0914], ["O", "4e", 0, 0, 0.3679], ["O", "4g", 0.2969, 0.7031, 0], ["O", "8h", 0, 0.5, 0.1131], ["O", "8j", 0.3136, 0.3136, 0.29]], "relaxed_in": "r²SCAN", "starting_structure": "a measured one from the Crystallography Open Database", "slab": {"atoms": 144, "thickness_A": 17.1, "surface_cell": {"a": 5.94, "b": 21.63, "gamma": 90.0}}}, "ground_state": {"method": "r²SCAN", "program": "dft", "energy_above_hull_meV_per_atom": 0, "magnetic_order": "none"}, "notes_on_the_results": {"notes": ["As cut, the slab has an electric field inside, from a polar cut or from charge that passes between its sides, and it wasn't relaxed. Another termination of this face needn't have one. Such a field tilts a slab's levels, and makes its energy depend on its thickness. So its figures are unreliable, and none is given as a value.", "The cut breaks 9.3 La–O (2.52 to 2.71 Å), 7.8 In–O (2.12 to 2.34 Å) and 6.2 Ba–O (2.76 to 3.16 Å) bonds per nm², for the two new faces together."], "on_the_method": {"known_error": "None applies, since it gives no value."}}, "run_times": {"this_property": ["The learned potential PET-OMat, first guess at the structure, which DFT may not use (48 atoms): 10 s on 4 vCPUs (Intel Xeon).", "The learned potential PET-OMat, screening and relaxations of candidate slabs, 4 runs: from 3.2 min (at most 128 atoms, 1 face) to 11 min (at most 200 atoms, 9 faces) on 16 vCPUs, summing to 23 min.", "r²SCAN single point, 13 runs: from 35 s (96 atoms, 3 k-points, cell with vacuum) to 8.0 min (144 atoms, 30 k-points, cell with vacuum) on 16 vCPUs (AMD EPYC), summing to 28 min.", "r²SCAN single point, 6 runs: from 33 s (48 atoms, 20 k-points) to 2.3 min (96 atoms, 4 k-points, cell with vacuum) on 4 vCPUs, summing to 5.9 min.", "r²SCAN relaxation in a fixed cell (48 atoms, 9 k-points, cell with vacuum, 5 steps): 2.6 min on 4 vCPUs (AMD EPYC 7R32).", "r²SCAN relaxation in a fixed cell, 5 runs (cell with vacuum): from 55 s (96 atoms, 3 k-points, 7 steps) to 2.1 min (144 atoms, 3 k-points, 7 steps) on 16 vCPUs (AMD EPYC), summing to 7.2 min.", "r²SCAN single point with band energies, 3 runs (cell with vacuum): from 2.2 min (96 atoms, 16 k-points, bands at 24 k-points) to 4.5 min (144 atoms, 4 k-points, bands at 14 k-points) on 16 vCPUs (AMD EPYC), summing to 11 min.", "r²SCAN single point with band energies (48 atoms, 16 k-points, bands at 1 k-point): 19 s on 4 vCPUs (Intel Xeon).", "HSE06 single point with band energies (48 atoms, 16 k-points, bands at 1 k-point): 33 s on 32 vCPUs (AMD EPYC).", "HSE06 single point, 3 runs (cell with vacuum): from 79 s (48 atoms, 9 k-points) to 5.0 min (96 atoms, 3 k-points) on 16 vCPUs (AMD EPYC), summing to 11 min.", "Together these used 22 vCPU-hours.", "These runs were for 5 cuts of its faces together."]}}